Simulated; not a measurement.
{"formula": "Fe2Ni3Ir2", "space_group": "C2/m", "property": "electric field gradients and quadrupole couplings", "method": {"name": "r²SCAN", "program": "our DFT code", "known_error": "These runs use our DFT code's usual PAW data, as the ground state did."}, "notes": ["The gradients are for atoms at rest. Vzz is the tensor's principal value of largest size. A coupling is the size of eQVzz/h, for the isotope's tabulated quadrupole moment Q (Stone, IAEA, INDC(NDS)-0833, 2021). A site's number counts its element's sites in the structure's order.", "Spin–orbit coupling is left out, which can move the gradients at and beside Ir. In our tests it moved some heavy elements' by next to nothing, and Bi's in Bi₂Se₃ by over half.", "The gradients are those of the magnetic state, whose order, uneven filling of the orbitals or slight distortion can give a site a gradient or an asymmetry that the structure's symmetry forbids. Where it makes a site's atoms differ, the largest is given. An NQR line leaves out the hyperfine field of that order, which would split it.", "The remaining notes are on the crystal's structure and ground state.", "r²SCAN puts the magnetic metals Cr, Fe and Co too low in energy beside many of their compounds, so one that has been made can seem unstable, most of all where that element is among its competing phases.", "r²SCAN can give a metal moments that are too large, or that the real one lacks, and can choose the wrong order."], "caution": "Some of these results are doubtful; see the notes after them.", "values": {"sites": {"Fe": {"Vzz_1e21_V_per_m2": -1.58, "asymmetry": 0.39}, "Ni1": {"Vzz_1e21_V_per_m2": -2.57, "asymmetry": 0.46, "isotope": "61Ni", "quadrupole_coupling_size_MHz": 10.1, "highest_NQR_line_MHz": 5.21}, "Ni2": {"Vzz_1e21_V_per_m2": -1.13, "asymmetry": 0.4, "isotope": "61Ni", "quadrupole_coupling_size_MHz": 4.41, "highest_NQR_line_MHz": 2.26}, "Ir": {"Vzz_1e21_V_per_m2": -4.19, "asymmetry": 0.06, "Vzz_axis": "at 75° to its shortest bond (to Ni)", "isotope": "191Ir", "quadrupole_coupling_size_MHz": 82.7, "highest_NQR_line_MHz": 41.4}}}, "structure": {"cell": {"a": 8.29, "b": 3.606, "c": 5.762, "beta": 98.18}, "sites": [["Fe", "4i", 0.4266, 0, 0.2717], ["Ni", "2a", 0, 0, 0], ["Ni", "4i", 0.2888, 0, 0.8674], ["Ir", "4i", 0.1408, 0, 0.4224]], "relaxed_in": "r²SCAN", "starting_structure": "a calculated one from the Alexandria database"}, "ground_state": {"method": "r²SCAN", "program": "our DFT code", "energy_above_hull_meV_per_atom": 81, "magnetic_order": "ferromagnetic"}, "notes_on_the_results": {"notes": ["By Löwdin's projections in our DFT code, Ir's d orbitals hold 8.06 electrons, and dxy + dx²−y² − (dxz + dyz)/2 − dz² is +0.08, with z along the axis of Vzz. These counts move charge from anions to cations, so they compare only between sites with like neighbours, and to about 0.03 electron. A positive imbalance makes Vzz more positive, but uneven p orbitals, which aren't counted, often outweigh it.", "The gradient at Ir is less sure than the known error says.", "The gradient at Ni1 and Ni2 is less sure than the known error says. In our repeats of gradients over 0.3 × 10²¹ V/m² that passed our other checks, our DFT code's and VASP's sizes differed by over a quarter at 17 of 48 sites of Ni, against 4% of the sites of most other elements.", "At Fe, Ni1 and Ni2, a coarser mesh of k-points may change the gradient by up to a quarter, or by 0.04 × 10²¹ V/m² where it is small."]}, "run_times": {"this_property": ["Our DFT code, r²SCAN single point with electric field gradients (7 atoms, 4,704 k-points, spin-polarised): 2.4 min on 16 vCPUs (Intel Xeon).", "Our DFT code, r²SCAN single point with electric field gradients on a coarser k-mesh as a check (7 atoms, 2,400 k-points, spin-polarised): 2.5 min on 16 vCPUs (Intel Xeon).", "Our DFT code, r²SCAN single point (7 atoms, 1,120 k-points, spin-polarised): 56 s on 16 vCPUs (AMD EPYC).", "Together these used 94 vCPU-minutes."]}}